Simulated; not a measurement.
{"formula": "C14H11N3S", "space_group": "C2", "property": "orbital make-up of the electronic states", "method": {"name": "r²SCAN+rVV10, with Löwdin's projections of the states", "program": "our DFT code", "known_error": "In our tests on 61 crystals, our DFT code and VASP agreed within 0.05 eV on a centre and 1 point on a share nine times in ten, but another choice of orbitals often changes a share by 10 to 60% of itself, and typically moves a centre by 0.1 eV, or by 0.3 for an early metal's d and 0.7 for a metal's p."}, "notes": ["Our DFT code projects the states on free atoms' orbitals, made orthogonal by Löwdin's method, and our own script averages over energy, so counts and shares are approximate.", "A shell's centre is the mean energy of the middle 80% of its filled states, over all its element's atoms, and its marks are the means around their 10% and 90% points. Its count includes its share of the bonds, so a formally empty shell has one too.", "Energies are from the valence-band top, and states are counted down to −12 eV. A shell may have gaps between its marks, so its centre is a mean and needn't be a level. Weight in a distant band can pull a mark far out, and the centre too.", "The shares of the highest filled and the lowest empty state are means over any states that are degenerate with them. Those within 0.3 eV can differ, since a flatter band nearby can outweigh that state.", "The rest of the states lies in shells that aren't named, such as most elements' outer s, or in no orbital, as between the atoms.", "The remaining notes are on the crystal's structure and ground state.", "In a crystal of molecules, the gap in r²SCAN+rVV10 was typically 35 to 45% narrower than by G₀W₀ in our tests."], "caution": "Some of these results are doubtful; see the notes after them.", "values": {"filled_shells": {"C 2p": {"electrons_per_atom": 2.8, "centre_eV": -5.18, "lower_mark_eV": -10.1, "upper_mark_eV": -1.4}, "H 1s": {"electrons_per_atom": 0.7, "centre_eV": -6.33, "lower_mark_eV": -10.4, "upper_mark_eV": -3.5}, "N 2p": {"electrons_per_atom": 3.4, "centre_eV": -5.86, "lower_mark_eV": -10.8, "upper_mark_eV": -1.3}, "S 3p": {"electrons_per_atom": 4.3, "centre_eV": -1.36, "lower_mark_eV": -4.9, "upper_mark_eV": 0.0}}, "shares_within_0.3_eV_of_the_valence_band_top_percent": {"S 3p": 76, "C 2p": 15, "N 2p": 5, "the rest": 3}, "shares_within_0.3_eV_of_the_conduction_band_bottom_percent": {"C 2p": 65, "N 2p": 19, "S 3p": 11, "H 1s": 1, "the rest": 5}, "shares_of_the_highest_filled_state_percent": {"S 3p": 80, "C 2p": 12, "N 2p": 4, "the rest": 3}, "shares_of_the_lowest_empty_state_percent": {"C 2p": 64, "N 2p": 20, "S 3p": 11, "the rest": 5}}, "structure": {"cell": {"a": 20.211, "b": 5.584, "c": 11.859, "beta": 120.9}, "sites": [["C", "4c", 0.0139, 0, 0.2431], ["C", "4c", 0.0869, 0.3212, 0.8168], ["C", "4c", 0.0873, 0.386, 0.7033], ["C", "4c", 0.1076, 0.5402, 0.3095], ["C", "4c", 0.1173, 0.3321, 0.0277], ["C", "4c", 0.1161, 0.7498, 0.2542], ["C", "4c", 0.1324, 0.446, 0.936], ["C", "4c", 0.1331, 0.5787, 0.713], ["C", "4c", 0.1688, 0.3815, 0.3724], ["C", "4c", 0.1784, 0.704, 0.8309], ["C", "4c", 0.1787, 0.639, 0.9437], ["C", "4c", 0.1855, 0.7967, 0.2596], ["C", "4c", 0.2388, 0.4297, 0.3807], ["C", "4c", 0.2465, 0.6363, 0.323], ["H", "4c", 0.0465, 0.9914, 0.106], ["H", "4c", 0.0533, 0.291, 0.6119], ["H", "4c", 0.0536, 0.5042, 0.3045], ["H", "4c", 0.1329, 0.6348, 0.6253], ["H", "4c", 0.1416, 0.3703, 0.1308], ["H", "4c", 0.1615, 0.2196, 0.4151], ["H", "4c", 0.192, 0.9596, 0.2165], ["H", "4c", 0.2128, 0.8544, 0.8328], ["H", "4c", 0.2132, 0.7356, 0.0351], ["H", "4c", 0.1991, 0.1762, 0.6704], ["H", "4c", 0.2129, 0.8085, 0.5665], ["N", "4c", 0.0471, 0.1479, 0.8433], ["N", "4c", 0.0545, 0.9137, 0.1903], ["N", "4c", 0.0672, 0.1583, 0.9731], ["S", "4c", 0.0331, 0.951, 0.3948]], "relaxed_in": "r²SCAN+rVV10", "starting_structure": "a measured one from the Crystallography Open Database"}, "ground_state": {"method": "r²SCAN+rVV10", "program": "our DFT code", "energy_above_hull_meV_per_atom": 230, "magnetic_order": "none"}, "notes_on_the_results": {"notes": ["What a shell has below the lowest energy that is counted, as in the 2s bands of N, O and F, is left out, so its count can be short. That limit may run through a band here, so the marks and centres of C 2p, H 1s and N 2p may depend on it."]}, "run_times": {"this_property": ["Our DFT code, r²SCAN+rVV10 single point with density of states (58 atoms, 5×5×5 k-mesh, 11×11×11 k-mesh for the density of states): 18 min on 16 vCPUs (Intel Xeon)."]}}